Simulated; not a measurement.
{"formula": "C10H8O3", "space_group": "P-1", "property": "spin–orbit splittings at the band edges", "method": {"name": "r²SCAN with spin–orbit coupling", "program": "dft", "known_error": "In our tests on 11 semiconductors with no atom heavier than tellurium, r²SCAN's split-off energies were typically 5% under the measured ones (in Carrier and Wei, arXiv:cond-mat/0403409), while its gaps are usually too narrow, and its spin splittings have had only one test against measurement (Sakano et al., arXiv:1205.3005)."}, "notes": ["The bands, and so the gap, were made self-consistent with spin–orbit coupling, with no atom moved.", "The crystal has an inversion, which with time reversal keeps every level twofold, so no band's spins are split.", "Coordinates of k are in the reciprocal axes of the conventional cell.", "The remaining notes are on the crystal's structure and ground state.", "In a crystal of molecules, the gap in r²SCAN+rVV10 was typically 35 to 45% narrower than by G₀W₀ in our tests."], "values": {"r²SCAN_gap_without_the_coupling_eV": 2.89, "r²SCAN_gap_with_the_coupling_eV": 2.89, "valence_top_at": "zone-boundary point k = (0, 0, 0.5)", "conduction_bottom_at": "zone-boundary point k = (0.5, 0, −0.5)", "valence_spin_splitting_meV": 0, "valence_spin_splitting_coefficient_α_eV_Å": 0, "conduction_spin_splitting_meV": 0, "conduction_spin_splitting_coefficient_α_eV_Å": 0}, "structure": {"cell": {"a": 6.722, "b": 7.808, "c": 7.898, "alpha": 92.93, "beta": 109.22, "gamma": 104.33}, "sites": [["C", "2i", 0.0141, 0.2497, 0.0757], ["C", "2i", 0.0542, 0.3697, 0.6574], ["C", "2i", 0.0588, 0.4007, 0.1987], ["C", "2i", 0.1087, 0.534, 0.7805], ["C", "2i", 0.1775, 0.7168, 0.4303], ["C", "2i", 0.2018, 0.8359, 0.0289], ["C", "2i", 0.2531, 0.8951, 0.5451], ["C", "2i", 0.3268, 0.6261, 0.8848], ["C", "2i", 0.3252, 0.6386, 0.4032], ["C", "2i", 0.3731, 0.7745, 0.0087], ["H", "2i", 0.1487, 0.2052, 0.0613], ["H", "2i", 0.1707, 0.8906, 0.6444], ["H", "2i", 0.1793, 0.1204, 0.501], ["H", "2i", 0.237, 0.9483, 0.131], ["H", "2i", 0.4307, 0.928, 0.6186], ["H", "2i", 0.4548, 0.5749, 0.8656], ["H", "2i", 0.501, 0.6947, 0.4659], ["H", "2i", 0.4585, 0.1583, 0.9066], ["O", "2i", 0.1999, 0.3109, 0.6326], ["O", "2i", 0.2, 0.0239, 0.4294], ["O", "2i", 0.2742, 0.4844, 0.2949]], "relaxed_in": "r²SCAN+rVV10", "starting_structure": "a measured one from the Crystallography Open Database"}, "ground_state": {"method": "r²SCAN+rVV10", "program": "dft", "energy_above_hull_meV_per_atom": 238, "magnetic_order": "none"}, "notes_on_the_results": {"notes": ["Without the coupling, neither edge is a threefold level that lies clear of the other bands, so no split-off energy is given."]}, "run_times": {"this_property": ["r²SCAN single point, 2 runs (42 atoms): 8 s (36 k-points) and 12 s (120 k-points) on 16 vCPUs (Intel Xeon).", "r²SCAN single point with band energies, 2 runs (42 atoms, 36 k-points): 6 s (bands at 14 k-points) and 14 s (bands at 78 k-points) on 16 vCPUs.", "r²SCAN+SOC single point with band energies (42 atoms, 36 k-points, with a search for the band edges over many further k-points): 32 s on 16 vCPUs (Intel Xeon).", "Together these used 19 vCPU-minutes."]}}